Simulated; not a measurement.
{"formula": "Ir2AuGa2", "space_group": "P4/mbm", "property": "orbital make-up of the electronic states", "method": {"name": "r²SCAN, with Löwdin's projections of the states", "program": "our DFT code", "known_error": "In our tests on 61 crystals, our DFT code and VASP agreed within 0.05 eV on a centre and 1 point on a share nine times in ten, but another choice of orbitals often changes a share by 10 to 60% of itself, and typically moves a centre by 0.1 eV, or by 0.3 for an early metal's d and 0.7 for a metal's p."}, "notes": ["Our DFT code projects the states on free atoms' orbitals, made orthogonal by Löwdin's method, and our own script averages over energy, so counts and shares are approximate.", "A shell's centre is the mean energy of the middle 80% of its filled states, over all its element's atoms, and its marks are the means around their 10% and 90% points. Its count includes its share of the bonds, so a formally empty shell has one too.", "Energies are from the Fermi level, and states are counted down to −12 eV, or −17 for Ga 4s and Ga 4p. A shell may have gaps between its marks, so its centre is a mean and needn't be a level. Weight in a distant band can pull a mark far out, and the centre too.", "Densities of states are of both spins, and are converged to about 5%, except beside narrow peaks and in dips. Those at the Fermi level are averaged over about 0.1 eV, so beside a steep edge they take in its tail.", "The rest of the states lies in shells that aren't named, such as most elements' outer s, or in no orbital, as between the atoms. Most metals' empty p shells aren't projected on, so their neighbours' counts and shares take in part of that weight.", "These states are calculated without spin–orbit coupling, which would split Au 5d and Ir 5d."], "structure": {"cell": {"a": 7.229, "c": 2.92}, "sites": [["Ir", "4g", 0.1431, 0.6431, 0], ["Au", "2a", 0, 0, 0], ["Ga", "4h", 0.3453, 0.8453, 0.5]], "relaxed_in": "r²SCAN", "starting_structure": "a calculated one from the Alexandria database"}, "values": {"filled_shells": {"Ir 5d": {"electrons_per_atom": 8.1, "centre_eV": -2.72, "lower_mark_eV": -5.6, "upper_mark_eV": -0.8}, "Au 5d": {"electrons_per_atom": 9.6, "centre_eV": -4.2, "lower_mark_eV": -5.7, "upper_mark_eV": -1.9}, "Ga 4s": {"electrons_per_atom": 1.1, "centre_eV": -7.36, "lower_mark_eV": -10.0, "upper_mark_eV": -3.0}, "Ga 4p": {"electrons_per_atom": 2.2, "centre_eV": -4.32, "lower_mark_eV": -8.3, "upper_mark_eV": -1.0}}, "states_at_the_fermi_level_per_eV_per_atom": 0.41, "mean_states_per_eV_per_atom_in_ranges_from_the_fermi_level": {"−1.5 to 0 eV": 0.75, "−0.3 to 0 eV": 0.41, "0 to 0.3 eV": 0.38, "0 to 1.5 eV": 0.27}, "shares_at_the_fermi_level_percent": {"Ir 5d": 48, "Ga 4p": 30, "Au 5d": 7, "Ga 4s": 4, "the rest": 11}, "states_at_the_fermi_level_per_eV_per_atom_of_its_element": {"Ir 5d": 0.5, "Au 5d": 0.14, "Ga 4s": 0.039, "Ga 4p": 0.3}}, "ground_state": {"method": "r²SCAN", "program": "our DFT code", "energy_above_hull_meV_per_atom": 81, "magnetic_order": "none"}, "notes_on_the_results": {"notes": ["Within 1.5 eV of the Fermi level the density of states, per eV and atom and averaged over about 0.1 eV, is highest (1.08) at −0.95 eV. Within 1.5 eV of the Fermi level it is lowest (0.19) at the upper end of that range."]}, "run_times": {"this_property": ["Our DFT code, r²SCAN single point with density of states (10 atoms, 300 k-points, 1,782-point k-mesh for the density of states): 17 s on 16 vCPUs (AMD EPYC)."]}}